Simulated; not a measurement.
{"material": "amorphous N₂₉H₂₇C₂₃Si₂₁ at 2.923 g/cm³", "family": "covalent amorphous films", "design": {"base": "Si", "second": "N", "second_percent": 29, "third": "H", "third_percent": 27, "fourth": "C", "fourth_percent": 23, "packing": 105}, "nominal_atomic_percent": {"C": 23.0, "H": 27.0, "N": 29.0, "Si": 21.0}, "method": "One cell of this glass, which learned potentials quenched from the melt and DFT then relaxed. One cell's values scatter about the glass's. Springs hindered gas molecules from forming while it was hot, and where there is Si they also hinder any O from bonding to C or H. The density is an input. So fast a quench leaves far more dangling bonds than a real film has, and the composition may really crystallise or unmix. VASP then calculated the cells in r²SCAN+rVV10 at one k-point, without spin. A cell counts as relaxed if no force is over 0.15 eV/Å. A learned potential proposes how the ions follow a strain or a field, and directions in which it slides are pinned. That can leave one cell's modulus a fifth too high. The moduli are Voigt's averages, an upper bound. Neighbours are counted within 0.4 Å of the sum of their covalent radii but not across four-membered rings, and their means are over the atoms other than hydrogen. The mean bond length averages each kind of bond's median, and leaves out bonds to hydrogen. The formation energy is from the elements' crystals and molecules, whose runs had their own cutoff and k-meshes, with no correction. The electrons' responses are plain r²SCAN's. The spectrum is of independent electrons on a finer mesh, with the empty bands raised by HSE06's shift. The index is at 633 nm, from ε∞ in a finite field, with that spectrum's dispersion. A defect's absorption can pull a cell's index below √ε∞.", "check_against_measurements": {"summary": "Against measurements on deposited films, at their measured densities, this method's mean error, and its root-mean-square error in a change, were: Young's modulus 15% high and 31% (9 cases, and 4 with no value); index 31% high and 76% (10 cases, and 7 with no value); dielectric constant κ 4% low and 23% (13 cases, and 1 with no value). Over amorphous materials of all sorts, they were 1% high and 2% for 50 bond lengths, and 1% high and 13% for 53 coordination numbers. The index did no better than predicting no change. No formation energy or thermal conductivity was compared.", "properties": {"Young's modulus": {"bar": "missed, with an error in a change of 31%, against a bar of 22% and 143% for predicting no change", "least_change_taken_as_resolved": "37%"}, "dielectric constant κ": {"bar": "missed, with an error in a change of 23%, against a bar of 15% and 40% for predicting no change", "least_change_taken_as_resolved": "27%"}, "mean bond length": {"bar": "missed, with an error in a change of 2.7% among films, against a bar of 2% and 22% for predicting no change", "least_change_taken_as_resolved": "4%"}, "mean coordination number": {"bar": "missed, with an error in a change of 13% (15% among films), against a bar of 10% and 69% for predicting no change", "least_change_taken_as_resolved": "17%"}}, "failed": {"refractive index": "an error in a change of 76%, against a bar of 3.5% and 18% for predicting no change"}}, "atoms_in_the_cell": {"C": 28, "H": 33, "N": 35, "Si": 25}, "density_g_per_cm3": 2.923, "youngs_modulus_gpa": 253.099, "mean_coordination": 3.58, "mean_bond_length_angstrom": 1.665, "formation_energy_ev_per_atom": -0.426, "pressure_gpa": 18.705, "static_dielectric_constant": 8.382, "refractive_index": 2.37, "bulk_modulus_gpa": 209.964, "shear_modulus_gpa": 97.414, "electronic_dielectric_constant": 4.646, "hse06_gap_between_levels_at_gamma_ev": 1.918, "failures": [], "structure_from_the_learned_potential": {"cubic_cell_side_angstrom": 9.609, "positions_angstrom": {"C": [[1.13, 4.617, 7.383], [9.463, 5.036, 7.945], [6.332, 5.551, 2.782], [3.337, 6.914, 0.559], [7.03, 7.864, 7.532], [5.361, 3.994, 0.708], [4.99, 7.175, 8.485], [3.829, 7.861, 9.051], [8.837, 6.129, 7.385], [3.671, 3.893, 2.677], [6.676, 3.686, 0.384], [7.5, 4.565, 9.242], [8.875, 4.323, 8.961], [7.656, 6.587, 7.896], [9.543, 3.123, 9.499], [5.588, 6.047, 9.033], [8.721, 2.625, 1.043], [6.939, 5.747, 8.741], [3.117, 9.075, 6.911], [1.992, 7.125, 7.597], [1.345, 3.126, 0.483], [7.244, 2.436, 0.836], [8.7, 3.588, 2.14], [3.426, 5.479, 0.108], [4.626, 3.19, 1.74], [5.584, 7.661, 7.267], [4.825, 5.111, 0.127], [2.899, 8.21, 7.9]], "H": [[1.198, 3.573, 7.206], [7.252, 5.448, 2.251], [9.149, 1.746, 1.462], [1.939, 4.828, 8.051], [5.668, 6.02, 2.065], [3.105, 4.666, 2.203], [5.466, 6.909, 6.495], [3.107, 5.403, 8.688], [0.208, 6.997, 0.03], [7.117, 8.498, 8.402], [6.846, 2.134, 1.798], [4.146, 6.944, 1.294], [5.337, 2.658, 2.36], [0.799, 5.257, 1.575], [1.499, 6.745, 8.466], [3.027, 2.721, 6.22], [3.134, 3.287, 8.165], [6.791, 5.268, 6.339], [5.871, 3.47, 7.842], [4.075, 2.403, 1.245], [9.473, 8.483, 7.534], [8.748, 4.653, 1.876], [4.418, 5.445, 7.109], [1.342, 5.129, 6.465], [1.9, 3.941, 0.08], [5.936, 4.556, 2.926], [1.313, 3.261, 1.568], [1.262, 7.364, 6.853], [8.302, 6.886, 1.427], [5.158, 8.562, 6.878], [9.282, 6.59, 6.529], [2.595, 6.336, 7.179], [2.826, 4.849, 0.715]], "N": [[4.874, 0.257, 4.035], [0.078, 1.097, 4.642], [6.434, 5.039, 5.408], [3.604, 2.551, 5.395], [2.667, 8.327, 2.881], [2.321, 9.134, 5.625], [3.324, 2.334, 8.442], [4.05, 0.442, 6.665], [8.883, 5.516, 4.245], [6.987, 0.596, 5.738], [3.109, 0.562, 0.914], [7.994, 7.439, 2.21], [4.602, 7.134, 4.344], [0.186, 8.231, 3.962], [6.243, 2.731, 4.537], [7.51, 0.332, 3.061], [5.392, 8.636, 1.736], [4.016, 4.985, 6.304], [5.475, 0.676, 9.006], [2.566, 1.32, 3.63], [0.613, 7.728, 0.61], [0.85, 0.624, 8.964], [7.919, 9.354, 0.407], [9.313, 8.84, 6.605], [1.271, 3.674, 4.402], [8.403, 3.288, 5.932], [1.991, 6.339, 4.742], [5.696, 2.805, 7.076], [0.577, 0.35, 2.002], [8.398, 3.153, 3.276], [1.296, 5.752, 2.314], [7.94, 1.537, 7.915], [0.933, 1.872, 6.726], [4.107, 4.492, 3.974], [7.291, 7.636, 4.795]], "Si": [[7.677, 8.703, 6.098], [0.037, 9.298, 0.513], [4.51, 9.299, 0.396], [2.737, 2.982, 3.903], [4.505, 8.428, 3.238], [5.011, 3.729, 5.406], [7.239, 2.115, 6.455], [7.109, 1.059, 9.283], [3.585, 0.845, 5.01], [1.772, 7.955, 4.409], [0.901, 5.257, 3.928], [9.198, 0.186, 3.373], [1.887, 7.186, 1.594], [0.223, 2.643, 5.302], [8.545, 7.098, 3.789], [4.658, 1.556, 7.785], [6.402, 1.035, 4.209], [0.763, 0.351, 5.988], [7.117, 8.811, 1.835], [3.6, 5.819, 4.876], [6.169, 6.433, 4.389], [2.228, 0.373, 2.342], [9.576, 1.837, 8.153], [2.209, 1.598, 9.489], [7.697, 4.052, 4.564]]}}, "structure_relaxed_by_dft": {"cubic_cell_side_angstrom": 9.609, "positions_angstrom": {"C": [[1.173, 4.586, 7.44], [9.5, 5.026, 7.995], [6.351, 5.533, 2.767], [3.354, 6.924, 0.566], [7.04, 7.817, 7.506], [5.351, 3.967, 0.709], [4.966, 7.128, 8.446], [3.828, 7.851, 9.039], [8.877, 6.117, 7.416], [3.72, 3.937, 2.752], [6.675, 3.654, 0.408], [7.488, 4.521, 9.246], [8.879, 4.315, 8.995], [7.654, 6.529, 7.866], [9.534, 3.098, 9.517], [5.562, 6.003, 8.985], [8.711, 2.597, 1.064], [6.918, 5.687, 8.701], [3.128, 9.088, 6.897], [1.996, 7.129, 7.546], [1.33, 3.113, 0.519], [7.243, 2.381, 0.857], [8.654, 3.598, 2.137], [3.415, 5.477, 0.12], [4.591, 3.184, 1.745], [5.589, 7.698, 7.266], [4.805, 5.07, 0.11], [2.909, 8.205, 7.877]], "H": [[1.286, 3.528, 7.374], [7.251, 5.533, 2.194], [9.176, 1.738, 1.492], [2.006, 4.865, 8.05], [5.59, 5.911, 2.088], [3.12, 4.68, 2.255], [5.393, 7.049, 6.413], [3.089, 5.462, 8.696], [0.212, 6.959, 9.607], [7.177, 8.444, 8.382], [6.845, 2.074, 1.816], [4.183, 6.955, 1.279], [5.265, 2.53, 2.294], [0.729, 5.287, 1.589], [1.473, 6.766, 8.407], [3.04, 2.779, 6.187], [3.375, 3.348, 8.578], [6.803, 5.33, 6.353], [5.893, 3.48, 7.852], [3.916, 2.492, 1.253], [9.46, 8.444, 7.512], [8.697, 4.658, 1.857], [4.387, 5.472, 7.157], [1.34, 5.02, 6.467], [1.88, 3.931, 0.103], [6.087, 4.492, 2.926], [1.297, 3.243, 1.606], [1.274, 7.392, 6.801], [8.319, 6.885, 1.4], [5.216, 8.66, 6.976], [9.341, 6.594, 6.575], [2.587, 6.322, 7.145], [2.79, 4.858, 0.723]], "N": [[4.866, 0.29, 4.005], [0.088, 1.108, 4.638], [6.453, 5.055, 5.428], [3.594, 2.593, 5.345], [2.668, 8.331, 2.871], [2.331, 9.141, 5.604], [3.274, 2.354, 8.41], [4.026, 0.493, 6.658], [8.893, 5.534, 4.256], [6.992, 0.581, 5.72], [3.09, 0.544, 0.895], [8.026, 7.446, 2.185], [4.583, 7.169, 4.32], [0.192, 8.237, 3.975], [6.277, 2.726, 4.588], [7.513, 0.318, 3.049], [5.399, 8.658, 1.724], [4.035, 5.019, 6.316], [5.451, 0.695, 8.995], [2.549, 1.301, 3.607], [0.622, 7.696, 0.571], [0.83, 0.608, 8.951], [7.914, 9.326, 0.368], [9.306, 8.843, 6.599], [1.251, 3.677, 4.4], [8.42, 3.304, 5.941], [2.0, 6.335, 4.731], [5.678, 2.835, 7.075], [0.565, 0.31, 1.987], [8.355, 3.178, 3.279], [1.285, 5.749, 2.31], [7.911, 1.543, 7.892], [0.929, 1.862, 6.741], [4.249, 4.573, 3.97], [7.272, 7.646, 4.751]], "Si": [[7.668, 8.679, 6.091], [0.026, 9.264, 0.489], [4.5, 9.281, 0.369], [2.687, 2.952, 3.867], [4.505, 8.452, 3.214], [5.024, 3.765, 5.422], [7.214, 2.129, 6.415], [7.092, 1.048, 9.266], [3.586, 0.863, 4.999], [1.783, 7.951, 4.392], [0.903, 5.265, 3.927], [9.196, 0.19, 3.372], [1.894, 7.176, 1.577], [0.234, 2.646, 5.337], [8.548, 7.11, 3.777], [4.639, 1.595, 7.791], [6.409, 1.031, 4.194], [0.767, 0.343, 5.992], [7.121, 8.803, 1.808], [3.614, 5.834, 4.888], [6.14, 6.43, 4.379], [2.212, 0.358, 2.313], [9.543, 1.825, 8.152], [2.183, 1.588, 9.481], [7.715, 4.098, 4.587]]}}, "run_times": ["melt and quenches on learned NEPs in LAMMPS, and an anneal on PET-MAD-S 1.6, 6 runs (121 to 122 atoms): 5,522 to 7,152 s each on 4 vCPUs (AMD EPYC, Intel Xeon).", "r²SCAN+rVV10 relaxation in VASP, 6 runs (121 to 122 atoms): 237 to 1,025 s each on 16 vCPUs (AMD EPYC, Intel Xeon).", "r²SCAN response to a field in VASP, 4 runs (121 to 122 atoms): 330 to 872 s each on 16 vCPUs (AMD EPYC, Intel Xeon).", "r²SCAN+rVV10 force constants in VASP, 4 runs (121 to 122 atoms): 403 to 1,069 s each on 16 vCPUs (AMD EPYC, Intel Xeon).", "r²SCAN+rVV10 elastic constants in VASP, 6 runs (121 to 122 atoms): 514 to 861 s each on 16 vCPUs (AMD EPYC, Intel Xeon).", "HSE06 levels in VASP, 4 runs (121 to 122 atoms): 68 to 99 s each on 16 vCPUs (AMD EPYC, Intel Xeon).", "r²SCAN optical spectrum in VASP, 4 runs (121 to 122 atoms): 253 to 351 s each on 16 vCPUs (AMD EPYC, Intel Xeon)."]}